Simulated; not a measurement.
{"formula": "Ca2Cu", "space_group": "Pnma", "property": "Bader charges", "method": {"name": "r²SCAN, with Bader's analysis of the density", "program": "our DFT code", "known_error": "In our tests on over 100 crystals, our DFT code's and VASP's mean charges of an element differed by 0.01 e in the median, and by about 0.3 e at most, in perchlorates, where our DFT code's match a calculation with all the electrons."}, "notes": ["Sites are numbered by element in the order of the structure's list, and are given only where an element's atoms differ by 0.05 e or more.", "A Bader charge is not an oxidation state: in a salt it's usually smaller, and in an alloy it also counts how the atoms share the space.", "Our own script averages the atoms' charges, and gives any maximum of the density on a bond between two like atoms of a non-metal or metalloid to those atoms.", "Electrons between the atoms, as in an electride, count as an atom's unless the density has a maximum there.", "The remaining notes are on the crystal's structure and ground state.", "A crystal with this formula and space group has been made, but this one began from another, predicted structure, and needn't have the same arrangement of atoms."], "caution": "The crystal's structure or ground state is in some doubt; see the notes after the results.", "values": {"mean_charges_e": {"Ca": 1.19, "Cu": -2.38}, "charges_of_unlike_sites_e": {"Ca1": 1.24, "Ca2": 1.14}, "mean_basin_volumes_Å3": {"Ca": 18.1, "Cu": 48.3}}, "structure": {"cell": {"a": 7.92, "b": 4.539, "c": 9.414}, "sites": [["Ca", "4c", 0.0218, 0.25, 0.1691], ["Ca", "4c", 0.1491, 0.25, 0.568], ["Cu", "4c", 0.2604, 0.25, 0.876]], "relaxed_in": "r²SCAN", "starting_structure": "a calculated one from the Alexandria database"}, "ground_state": {"method": "r²SCAN", "program": "our DFT code", "energy_above_hull_meV_per_atom": 70, "magnetic_order": "none"}, "notes_on_the_results": {"notes": ["The remaining notes are on the crystal's structure and ground state.", "The crystal lies 70 meV per atom above another structure of this formula, one from the Materials Project in space group Pnma too but with its atoms arranged differently."]}, "run_times": {"this_property": ["Our DFT code, r²SCAN single point with Bader charges (12 atoms, 270 k-points): 10 s on 16 vCPUs (AMD EPYC)."]}}